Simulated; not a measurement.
{"material": "Si₀.₈₄₃₇₅Ge₀.₁₅₆₂₅/Ge on Si(001)", "family": "junctions of silicon, germanium and tin", "design": {"substrate": "Si", "face": "001", "first": "Si0.84375Ge0.15625", "second": "Ge"}, "junction": "Si₀.₈₄₃₇₅Ge₀.₁₅₆₂₅/Ge on Si(001)", "substrate": "Si", "face": "001", "method": "VASP. Each layer is strained to the substrate's lattice and relaxed in r²SCAN+rVV10. Its band edges are HSE06's, plus the shift that spin–orbit coupling gives the valence edge in r²SCAN. A superlattice of the two, relaxed in r²SCAN, lines them up. An alloy's conduction edge is the centre of its lowest unfolded valley. Its valence edge comes from the centre of its cell's three top levels, split again by the standard three-band formula, with its parents' calculated splitting under this strain and the cell's own strength of spin–orbit coupling.", "check_against_measurements": {"summary": "Against 19 measured junctions on (001), the barrier for holes missed by 0.10 eV on average, which passed narrowly. Most were measured by only one laboratory each, 17 have pure silicon as one side, and only three differ in tin, by up to 10%. The four barriers for electrons all join silicon to alloys with at most 35% germanium, so those in germanium-rich or tin alloys are unchecked, as are junctions of germanium with its tin alloys, the (110) face and the gaps.", "properties": {"barrier for holes": {"bar": "met", "least_change_taken_as_resolved": "0.2 eV"}, "barrier for electrons": {"bar": "missed, with only four measured junctions against the six needed, though those were 0.05 eV off on average", "least_change_taken_as_resolved": "0.2 eV"}}}, "limits": "The atoms are at rest and the interfaces abrupt. Each layer is taken as coherent and uniform, whether or not it could be grown so. This method's gaps are mostly too small, by up to about 0.3 eV in cubic III–V compounds, 0.5 in cubic II–VI ones and 0.9 in ZnO, so it can close a narrow gap that is really open. Against the centre of the top levels in cells of 256 atoms, in r²SCAN without spin–orbit coupling, an alloy's valence edge was mostly within 0.04 eV, but up to 0.12 too low in alloys of very unlike anions, whose highest, partly localised level lay up to 0.18 above it. The small cell also mixes the valleys, so the conduction edge can lie 0.3 eV above the cell's lowest level, and is then uncertain by about 0.1.", "definition": "A barrier is the step in energy that a carrier meets in passing from the first layer into the second, as the mean of the superlattice's two interfaces. For electrons it is the second layer's conduction edge less the first's, and for holes the first layer's valence edge less the second's.", "barriers_eV": {"HSE06": {"electrons": 0.349, "holes": -0.827}, "HSE06 with spin–orbit coupling": {"electrons": 0.349, "holes": -0.895}}, "alignment_as_calculated": "of type II, with electrons in the first layer and holes in the second, whose edges lie 0.11 eV apart (within the method's error of touching)", "first_layer": {"material": "Si0.84375Ge0.15625", "cell": "one special quasirandom structure of 32 atoms", "unstrained_a_by_Vegards_law_A": 5.466, "mean_strain_in_plane_percent": -0.62, "strain_along_growth_axis_percent": 0.35, "mean_tensile_stress_in_plane_GPa": -0.9, "mean_bond_lengths_A": {"Ge–Ge": 2.426, "Si–Ge": 2.383, "Si–Si": 2.349}, "band_gap_eV": {"HSE06": 1.032, "HSE06 with spin–orbit coupling": 1.001}, "HSE06_valleys_above_conduction_edge_eV": {"Δ": [0.0, 0.0, 0.09], "X": [0.11, 0.08, 0.19], "L": [0.95, 0.95, 0.95, 0.96], "Γ": [2.14]}, "splitting_of_top_two_valence_bands_from_its_parents_under_this_strain_eV": 0.038, "small_cells_own_highest_level_above_the_valence_edge_eV": -0.001, "structure_before_relaxing": {"cell_A": [[7.682, 0.0, 0.0], [0.0, 7.682, 0.0], [0.0, 0.0, 10.996]], "symbols": ["Si", "Si", "Si", "Si", "Si", "Si", "Si", "Si", "Si", "Si", "Si", "Ge", "Si", "Si", "Si", "Ge", "Ge", "Si", "Si", "Si", "Si", "Si", "Si", "Si", "Si", "Ge", "Si", "Si", "Si", "Si", "Si", "Ge"], "positions_A": [[0.0, 0.0, 0.687], [1.92, 0.0, 2.062], [1.92, 1.92, 3.436], [0.0, 1.92, 4.811], [0.0, 0.0, 6.185], [1.92, 0.0, 7.56], [1.92, 1.92, 8.934], [0.0, 1.92, 10.309], [0.0, 3.841, 0.687], [1.92, 3.841, 2.062], [1.92, 5.762, 3.436], [0.0, 5.762, 4.811], [0.0, 3.841, 6.185], [1.92, 3.841, 7.56], [1.92, 5.762, 8.934], [0.0, 5.762, 10.309], [3.841, 0.0, 0.687], [5.762, 0.0, 2.062], [5.762, 1.92, 3.436], [3.841, 1.92, 4.811], [3.841, 0.0, 6.185], [5.762, 0.0, 7.56], [5.762, 1.92, 8.934], [3.841, 1.92, 10.309], [3.841, 3.841, 0.687], [5.762, 3.841, 2.062], [5.762, 5.762, 3.436], [3.841, 5.762, 4.811], [3.841, 3.841, 6.185], [5.762, 3.841, 7.56], [5.762, 5.762, 8.934], [3.841, 5.762, 10.309]]}, "structure_after_relaxing": {"cell_A": [[7.682, 0.0, 0.0], [0.0, 7.682, 0.0], [0.0, 0.0, 10.97]], "symbols": ["Si", "Si", "Si", "Si", "Si", "Si", "Si", "Si", "Si", "Si", "Si", "Ge", "Si", "Si", "Si", "Ge", "Ge", "Si", "Si", "Si", "Si", "Si", "Si", "Si", "Si", "Ge", "Si", "Si", "Si", "Si", "Si", "Ge"], "positions_A": [[0.001, 0.024, 0.706], [1.9, 0.01, 2.082], [1.917, 1.923, 3.443], [0.004, 1.92, 4.811], [0.003, 0.027, 6.191], [1.924, 0.011, 7.537], [1.92, 1.921, 8.91], [0.004, 1.917, 10.282], [0.024, 3.817, 0.685], [1.923, 3.829, 2.06], [1.94, 5.758, 3.412], [0.003, 5.761, 4.809], [-0.0, 3.814, 6.185], [1.92, 3.83, 7.531], [1.916, 5.762, 8.864], [0.004, 5.765, 10.28], [3.841, 0.029, 0.702], [5.783, 0.011, 2.083], [5.765, 1.901, 3.464], [3.837, 1.917, 4.804], [3.837, 0.004, 6.17], [5.758, 0.011, 7.538], [5.762, 1.925, 8.916], [3.837, 1.94, 10.26], [3.817, 3.813, 0.679], [5.758, 3.831, 2.061], [5.741, 5.782, 3.433], [3.837, 5.765, 4.802], [3.841, 3.837, 6.164], [5.761, 3.83, 7.532], [5.766, 5.758, 8.869], [3.838, 5.74, 10.258]]}}, "second_layer": {"material": "Ge", "cell": "four atoms", "unstrained_a_by_Vegards_law_A": 5.65, "mean_strain_in_plane_percent": -3.86, "strain_along_growth_axis_percent": 2.84, "mean_tensile_stress_in_plane_GPa": -6.5, "mean_bond_lengths_A": {"Ge–Ge": 2.408}, "band_gap_eV": {"HSE06": 0.553, "HSE06 with spin–orbit coupling": 0.455}, "HSE06_valleys_above_conduction_edge_eV": {"Δ": [-0.0, -0.0, 0.68], "L": [0.13, 0.13, 0.13, 0.13], "X": [0.23, 0.23, 0.83], "Γ": [0.62]}, "r2SCAN_splitting_of_top_two_valence_bands_eV": 0.162, "structure_before_relaxing": {"cell_A": [[3.841, 0.0, 0.0], [0.0, 3.841, 0.0], [0.0, 0.0, 5.863]], "symbols": ["Ge", "Ge", "Ge", "Ge"], "positions_A": [[0.0, 0.0, 0.733], [1.92, 0.0, 2.199], [1.92, 1.92, 3.664], [0.0, 1.92, 5.13]]}, "structure_after_relaxing": {"cell_A": [[3.841, 0.0, 0.0], [0.0, 3.841, 0.0], [0.0, 0.0, 5.81]], "symbols": ["Ge", "Ge", "Ge", "Ge"], "positions_A": [[0.0, -0.0, 0.726], [1.92, 0.0, 2.179], [1.92, 1.92, 3.632], [-0.0, 1.92, 5.084]]}}, "superlattice_before_relaxing": {"cell_A": [[7.682, 0.0, 0.0], [0.0, 7.682, 0.0], [0.0, 0.0, 33.887]], "symbols": ["Si", "Si", "Si", "Si", "Si", "Si", "Si", "Si", "Si", "Si", "Si", "Ge", "Si", "Si", "Si", "Ge", "Ge", "Si", "Si", "Si", "Si", "Si", "Si", "Si", "Si", "Ge", "Si", "Si", "Si", "Si", "Si", "Ge", "Si", "Si", "Si", "Si", "Si", "Si", "Si", "Ge", "Ge", "Si", "Si", "Si", "Si", "Ge", "Si", "Si", "Ge", "Ge", "Ge", "Ge", "Ge", "Ge", "Ge", "Ge", "Ge", "Ge", "Ge", "Ge", "Ge", "Ge", "Ge", "Ge", "Ge", "Ge", "Ge", "Ge", "Ge", "Ge", "Ge", "Ge", "Ge", "Ge", "Ge", "Ge", "Ge", "Ge", "Ge", "Ge", "Ge", "Ge", "Ge", "Ge", "Ge", "Ge", "Ge", "Ge", "Ge", "Ge", "Ge", "Ge", "Ge", "Ge", "Ge", "Ge"], "positions_A": [[0.001, 0.024, 0.706], [1.9, 0.01, 2.082], [1.917, 1.923, 3.443], [0.004, 1.92, 4.811], [0.003, 0.027, 6.191], [1.924, 0.011, 7.537], [1.92, 1.921, 8.91], [0.004, 1.917, 10.282], [0.024, 3.817, 0.685], [1.923, 3.829, 2.06], [1.94, 5.758, 3.412], [0.003, 5.761, 4.809], [7.682, 3.814, 6.185], [1.92, 3.83, 7.531], [1.916, 5.762, 8.864], [0.004, 5.765, 10.28], [3.841, 0.029, 0.702], [5.783, 0.011, 2.083], [5.765, 1.901, 3.464], [3.837, 1.917, 4.804], [3.837, 0.004, 6.17], [5.758, 0.011, 7.538], [5.762, 1.925, 8.916], [3.837, 1.94, 10.26], [3.817, 3.813, 0.679], [5.758, 3.831, 2.061], [5.741, 5.782, 3.433], [3.837, 5.765, 4.802], [3.841, 3.837, 6.164], [5.761, 3.83, 7.532], [5.766, 5.758, 8.869], [3.838, 5.74, 10.258], [0.001, 0.024, 11.677], [1.9, 0.01, 13.052], [1.917, 1.923, 14.413], [0.004, 1.92, 15.781], [0.024, 3.817, 11.655], [1.923, 3.829, 13.03], [1.94, 5.758, 14.382], [0.003, 5.761, 15.78], [3.841, 0.029, 11.672], [5.783, 0.011, 13.053], [5.765, 1.901, 14.434], [3.837, 1.917, 15.774], [3.817, 3.813, 11.649], [5.758, 3.831, 13.031], [5.741, 5.782, 14.403], [3.837, 5.765, 15.773], [0.0, 0.0, 17.182], [1.92, 0.0, 18.634], [1.92, 1.92, 20.087], [0.0, 1.92, 21.539], [0.0, 0.0, 22.992], [1.92, 0.0, 24.445], [1.92, 1.92, 25.897], [0.0, 1.92, 27.35], [0.0, 0.0, 28.802], [1.92, 0.0, 30.255], [1.92, 1.92, 31.708], [0.0, 1.92, 33.16], [0.0, 3.841, 17.182], [1.92, 3.841, 18.634], [1.92, 5.762, 20.087], [0.0, 5.762, 21.539], [0.0, 3.841, 22.992], [1.92, 3.841, 24.445], [1.92, 5.762, 25.897], [0.0, 5.762, 27.35], [0.0, 3.841, 28.802], [1.92, 3.841, 30.255], [1.92, 5.762, 31.708], [0.0, 5.762, 33.16], [3.841, 0.0, 17.182], [5.762, 0.0, 18.634], [5.762, 1.92, 20.087], [3.841, 1.92, 21.539], [3.841, 0.0, 22.992], [5.762, 0.0, 24.445], [5.762, 1.92, 25.897], [3.841, 1.92, 27.35], [3.841, 0.0, 28.802], [5.762, 0.0, 30.255], [5.762, 1.92, 31.708], [3.841, 1.92, 33.16], [3.841, 3.841, 17.182], [5.762, 3.841, 18.634], [5.762, 5.762, 20.087], [3.841, 5.762, 21.539], [3.841, 3.841, 22.992], [5.762, 3.841, 24.445], [5.762, 5.762, 25.897], [3.841, 5.762, 27.35], [3.841, 3.841, 28.802], [5.762, 3.841, 30.255], [5.762, 5.762, 31.708], [3.841, 5.762, 33.16]]}, "superlattice_after_relaxing": {"cell_A": [[7.682, 0.0, 0.0], [0.0, 7.682, 0.0], [0.0, 0.0, 33.887]], "symbols": ["Si", "Si", "Si", "Si", "Si", "Si", "Si", "Si", "Si", "Si", "Si", "Ge", "Si", "Si", "Si", "Ge", "Ge", "Si", "Si", "Si", "Si", "Si", "Si", "Si", "Si", "Ge", "Si", "Si", "Si", "Si", "Si", "Ge", "Si", "Si", "Si", "Si", "Si", "Si", "Si", "Ge", "Ge", "Si", "Si", "Si", "Si", "Ge", "Si", "Si", "Ge", "Ge", "Ge", "Ge", "Ge", "Ge", "Ge", "Ge", "Ge", "Ge", "Ge", "Ge", "Ge", "Ge", "Ge", "Ge", "Ge", "Ge", "Ge", "Ge", "Ge", "Ge", "Ge", "Ge", "Ge", "Ge", "Ge", "Ge", "Ge", "Ge", "Ge", "Ge", "Ge", "Ge", "Ge", "Ge", "Ge", "Ge", "Ge", "Ge", "Ge", "Ge", "Ge", "Ge", "Ge", "Ge", "Ge", "Ge"], "positions_A": [[0.001, -0.0, 0.717], [1.898, 0.003, 2.089], [1.917, 1.924, 3.442], [0.004, 1.92, 4.809], [0.003, 0.029, 6.191], [1.924, 0.012, 7.534], [1.92, 1.921, 8.906], [0.003, 1.917, 10.276], [0.024, 3.841, 0.694], [1.924, 3.837, 2.065], [1.941, 5.757, 3.423], [0.003, 5.761, 4.816], [7.682, 3.812, 6.185], [1.92, 3.83, 7.529], [1.915, 5.762, 8.858], [0.003, 5.765, 10.274], [3.841, 0.005, 0.714], [5.784, 0.003, 2.091], [5.765, 1.901, 3.463], [3.837, 1.917, 4.803], [3.837, 0.006, 6.17], [5.758, 0.012, 7.535], [5.762, 1.924, 8.911], [3.837, 1.941, 10.253], [3.816, 3.837, 0.686], [5.758, 3.838, 2.065], [5.741, 5.781, 3.444], [3.837, 5.765, 4.809], [3.841, 3.836, 6.164], [5.761, 3.83, 7.529], [5.766, 5.759, 8.863], [3.837, 5.74, 10.25], [0.0, 0.025, 11.669], [1.9, 0.012, 13.043], [1.917, 1.924, 14.407], [0.005, 1.922, 15.769], [0.023, 3.816, 11.647], [1.923, 3.827, 13.02], [1.943, 5.757, 14.366], [0.004, 5.759, 15.753], [3.841, 0.03, 11.665], [5.783, 0.013, 13.045], [5.765, 1.901, 14.429], [3.837, 1.916, 15.761], [3.817, 3.813, 11.641], [5.758, 3.828, 13.021], [5.739, 5.781, 14.388], [3.836, 5.765, 15.748], [0.006, 0.024, 17.187], [1.927, 0.002, 18.637], [1.926, 1.921, 20.088], [-0.0, 1.921, 21.536], [-0.0, -0.001, 22.991], [1.92, -0.0, 24.446], [1.921, 1.92, 25.901], [-0.001, 1.919, 27.353], [-0.002, -0.0, 28.808], [1.919, -0.002, 30.26], [1.913, 1.919, 31.711], [0.004, 1.917, 33.189], [0.0, 3.817, 17.188], [1.928, 3.838, 18.631], [1.923, 5.76, 20.083], [-0.0, 5.761, 21.535], [-0.0, 3.841, 22.991], [1.92, 3.841, 24.447], [1.921, 5.762, 25.901], [-0.001, 5.762, 27.354], [0.0, 3.841, 28.805], [1.916, 3.843, 30.263], [1.915, 5.764, 31.717], [0.004, 5.765, 33.19], [3.835, -0.002, 17.162], [5.756, 0.002, 18.628], [5.756, 1.92, 20.085], [3.842, 1.92, 21.544], [3.841, -0.002, 22.994], [5.762, -0.0, 24.446], [5.761, 1.92, 25.9], [3.842, 1.92, 27.356], [3.843, 0.0, 28.812], [5.764, -0.002, 30.269], [5.769, 1.924, 31.719], [3.837, 1.943, 33.156], [3.841, 3.843, 17.155], [5.754, 3.838, 18.63], [5.76, 5.762, 20.081], [3.842, 5.761, 21.538], [3.842, 3.842, 22.994], [5.762, 3.841, 24.447], [5.761, 5.761, 25.9], [3.842, 5.761, 27.357], [3.841, 3.841, 28.812], [5.767, 3.843, 30.263], [5.767, 5.758, 31.725], [3.837, 5.741, 33.167]]}, "run_times": ["r²SCAN+rVV10 relaxation of a strained layer in VASP, 2 runs (4 to 32 atoms): 154 to 696 s each on 16 vCPUs (AMD EPYC, Intel Xeon).", "r²SCAN and HSE06 levels of a strained layer in VASP, 2 runs (4 to 32 atoms): 197 to 755 s each on 16 vCPUs (AMD EPYC).", "r²SCAN levels of a strained layer, without and with spin–orbit coupling, in VASP, 2 runs (4 to 32 atoms): 65 to 309 s each on 16 vCPUs (Intel Xeon).", "r²SCAN relaxation of the superlattice in VASP (96 atoms): 589 s on 60 vCPUs (AMD EPYC)."]}